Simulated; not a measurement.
{"formula": "Tl2AgVBr6", "space_group": "P-1", "property": "band gap", "method": {"name": "HSE06, without phonons or spin–orbit coupling, but for the values that name the coupling", "program": "dft", "known_error": "In our tests on 44 magnetic insulators of 3d metals, HSE06 missed the measured gap, mostly an edge of absorption, by 0.7 eV on average, and was usually too wide."}, "notes": ["Whether the gap is direct is judged in the zone of the magnetic cell, which is twice as large as the crystal's primitive cell and folds its bands.", "HSE06 can hold up moments and open a false gap in a compound that is really a metal, as many with one d electron or a mixed valence are.", "That is with the moments along c, and is only an estimate, since a magnet's band edges may be other states in the two methods.", "The remaining notes are on the crystal's structure and ground state.", "r²SCAN+U+rVV10 can choose the wrong magnetic order, or give one to a crystal that really has none."], "caution": "The crystal's structure or ground state is in some doubt; see the notes after the results.", "structure": {"cell": {"a": 7.305, "b": 7.27, "c": 7.407, "alpha": 117.47, "beta": 119.58, "gamma": 90.49}, "sites": [["Tl", "2i", 0.2597, 0.7437, 0.4994], ["Ag", "1a", 0, 0, 0], ["V", "1e", 0.5, 0.5, 0], ["Br", "2i", 0.1964, 0.6733, 0.9854], ["Br", "2i", 0.2887, 0.2872, 0.5291], ["Br", "2i", 0.3006, 0.1849, 0.965]], "relaxed_in": "r²SCAN+U+rVV10 (U = 1 eV on V)", "starting_structure": "a calculated one from the Alexandria database"}, "values": {"band_gap_eV": 2.27, "gap_type": "indirect", "least_direct_gap_eV": 2.34, "band_gap_with_spin_orbit_eV": 2.24, "sizes_of_the_largest_moments_within_atomic_spheres_μB": {"V": 1.84}}, "ground_state": {"method": "r²SCAN+U+rVV10", "program": "dft", "energy_above_hull_meV_per_atom": 17, "band_gap_eV": 1.27, "band_gap_with_spin_orbit_eV": 1.24, "magnetic_order": "antiferromagnetic", "kind_of_order_is_decided_in_this_method": false}, "notes_on_the_results": {"notes": ["The gap with spin–orbit coupling is HSE06's, less the 0.03 eV that the coupling takes from the gap in r²SCAN+U+rVV10 on this structure.", "The remaining notes are on the crystal's structure and ground state.", "The magnetic order is undecided, since the lowest states are too close to rank with confidence. The spins lie 7.3 Å or more apart and hardly couple, so they would be paramagnetic at all but the lowest temperatures.", "The gap depends on the order: in r²SCAN+U+rVV10 and on the same k-points, another state, with a net moment of 2.0 μB per formula unit, has a gap that is 0.16 eV narrower."]}, "run_times": {"this_property": ["HSE06 single point with band energies (20 atoms, 18 k-points, bands at 7 k-points, spin-polarised): 1.8 min on 32 vCPUs (Intel Xeon)."]}}